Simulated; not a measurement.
{"material": "amorphous SiO₂/largely crystalline HfO₂ with an oxide layer of 75% Ge and 25% Pr", "family": "dipole layers between amorphous silica and largely crystalline hafnia", "design": {"dopant": "Ge", "codopant": "Pr", "share": 25}, "added_cations_1e14_per_cm2": {"Ge": 5.44, "Pr": 1.81}, "method": "Learned potentials made this structure. NEP89 quenched the two films, and PET-MAD relaxed them, and then, with every mass set to 25 u, melted the middle of the stack at 5000 K, held it at 3200 K for 4.5 ps, cooled it to 1400 K in 9 ps and then to 100 K, and relaxed it. r²SCAN in our DFT code at 500 eV (PAW, Γ point, dipole correction) then relaxed it for up to 12 steps, towards 0.12 eV/Å. Atoms tagged 0 stayed where the potentials put them, and those tagged 2 moved as one body. The undoped stacks' and crystalline oxides' values were calculated beforehand in our DFT code, with the same PAW files. A threshold shift is the vacuum step of a blank, which is the same stack with a layer of HfO₂, less this stack's. The learned potential is poor for open 4f shells, so it melted La in place of Pr, and only the DFT relaxation tells the two apart. There Pr is trivalent, with its 4f electrons held in the core, so their levels are left out of the gap.", "check_against_measurements": "This method missed its check: for six elements, differences between mean shifts were 0.32 V off, where 0.25 was allowed and predicting no change gives 0.44. That supports a large change's direction, and not its size. The other quantities are unchecked. No measured shift was compared for Ge. No measured shift was compared for Pr.", "limits": "There is no silicon channel, gate metal or fixed charge, and the layer was put at the interface by hand. The potentials have no explicit long-range electrostatics. PET-MAD's energies favour large dipoles more than r²SCAN's do, so it probably exaggerates differences between layers. The slab's free faces can set its gap. The melt's height is fixed by an assumed volume for each oxide, which the added thickness mostly repeats.", "note": "This is one small glass. Its step scatters from glass to glass by 0.6 to 1.2 V, depending on the layer, so only the mean of many is a prediction. A state's shares are as our DFT code divides it among the atoms, and another division would give other shares.", "caution": "Some of these results are doubtful; see the notes after them.", "zero_of_the_shifts": "The blank only adds HfO₂ to HfO₂, which should shift nothing, yet its vacuum step lies 0.26 ± 0.05 V from that of the stack with no layer, for an unknown cause. So the zero of these shifts is unsure by about that much, and those from the blank were mostly more negative than the measured ones. This layer's mean shift is negative from the blank and positive from the stack with no layer, so the calculation doesn't show which way it moves a threshold.", "threshold_shift_of_all_cells_V": {"mean": -0.194, "standard_error": 0.071, "cells": 126, "mean_from_the_stack_with_no_layer": 0.079}, "r2SCAN": {"vacuum_step_hafnia_less_silica_eV": -1.303, "slab_gap_eV": 3.476, "highest_filled_state_shares": {"Si": 0.0, "O": 0.93, "Hf": 0.06, "Ge": 0.0, "Pr": 0.0}, "lowest_empty_state_shares": {"Si": 0.04, "O": 0.59, "Hf": 0.06, "Ge": 0.28, "Pr": 0.03}, "threshold_shift_V": -0.63, "largest_force_left_eV_per_angstrom": 0.947, "dopants": {"Ge": {"effective_coordination_number": 4.08, "oxygen_bond_angstrom": 1.771, "share_of_its_oxygens_on_Si": 0.48, "share_of_its_oxygens_on_Hf": 0.43}, "Pr": {"effective_coordination_number": 4.81, "oxygen_bond_angstrom": 2.374, "share_of_its_oxygens_on_Si": 0.18, "share_of_its_oxygens_on_Hf": 0.73}}, "Si_O_Si_bridges": 42, "oxygens_on_one_Si": 12, "O_O_bonds": 0}, "structure_from_the_learned_potentials": {"cell_angstrom": [10.5, 10.5, 29.0], "elements": "Si O O O O Si Si O O O Si O Si O O Si Si O Si Si O O O O O O O Si O O Si O O O O O O O Si O Si Si O O Si O Si O O O O Si O O O O Si O O O Si O O Si O O Si O O Si Si Si O Hf Hf O O O O O O O O Hf O Hf O O O O O Hf O Hf O Hf O O O O O Hf Hf O O Hf Hf O O O O O Hf Hf O O O O Hf Hf O O O O Hf Hf O O O O Hf Hf O O Hf Hf O Hf Hf O O O Hf O O Ge O Pr O O O O Ge O O O O O Ge Pr Ge O Ge Ge O O O", "tags": "00000101101101110010101010110010110000110110010101101101111000011010010022122212111111222121212112212111221211122211112212211211122222211221221111111111111111111111111", "positions_angstrom": [[2.89, 8.423, 5.698], [7.888, 6.806, 6.046], [8.286, 2.009, 7.025], [9.665, 8.575, 5.55], [4.387, 8.602, 5.123], [6.902, 8.997, 12.737], [6.776, 9.222, 8.58], [4.04, 3.298, 9.757], [9.885, 8.949, 14.814], [8.072, 8.752, 7.716], [9.751, 8.896, 11.206], [9.546, 5.229, 11.029], [1.938, 3.24, 6.765], [7.11, 10.368, 9.649], [5.438, 3.558, 14.63], [8.873, 6.148, 9.82], [1.843, 8.073, 8.239], [3.144, 2.26, 6.286], [4.004, 4.024, 13.99], [1.388, 6.0, 6.24], [5.965, 1.922, 10.486], [4.971, 0.527, 5.533], [2.596, 10.14, 11.796], [1.742, 9.541, 5.341], [7.339, 5.987, 10.31], [8.966, 5.626, 8.235], [9.468, 7.687, 10.11], [10.258, 7.737, 13.762], [0.643, 9.047, 7.698], [0.4, 2.81, 6.461], [0.77, 0.874, 9.751], [2.182, 4.626, 6.002], [4.557, 10.076, 10.123], [6.13, 10.347, 12.205], [7.006, 9.18, 5.288], [5.868, 2.868, 5.977], [1.496, 6.551, 7.772], [10.315, 5.756, 5.942], [2.97, 9.764, 10.293], [6.186, 8.007, 9.414], [8.16, 8.385, 6.122], [5.901, 0.316, 10.666], [6.195, 7.681, 12.058], [10.125, 0.452, 6.07], [8.85, 5.644, 6.611], [1.394, 2.215, 10.541], [0.329, 9.528, 6.16], [2.36, 8.297, 9.772], [4.987, 1.571, 8.037], [10.379, 10.291, 10.623], [10.056, 0.613, 16.952], [9.874, 1.693, 7.042], [2.168, 0.238, 9.241], [7.396, 3.364, 18.033], [2.157, 7.042, 5.263], [4.709, 6.174, 10.344], [6.091, 6.958, 10.592], [2.159, 4.722, 10.71], [6.887, 5.601, 15.632], [5.635, 9.435, 7.453], [4.702, 1.822, 6.444], [6.578, 3.609, 8.339], [3.113, 8.473, 7.315], [9.115, 5.133, 12.605], [8.396, 9.164, 12.078], [1.97, 3.516, 8.35], [2.4, 3.36, 9.868], [10.328, 1.296, 8.527], [8.047, 4.34, 6.147], [5.427, 2.683, 9.148], [7.188, 3.207, 6.869], [5.518, 9.542, 5.84], [3.541, 2.084, 22.05], [0.04, 0.614, 23.443], [0.948, 5.662, 16.379], [7.036, 2.083, 22.054], [5.285, 4.571, 23.819], [5.291, 7.012, 23.87], [5.347, 8.991, 20.184], [5.292, 9.82, 23.816], [0.095, 8.211, 18.325], [9.084, 5.639, 19.463], [8.719, 8.422, 20.103], [2.194, 7.384, 18.758], [5.205, 7.884, 16.317], [10.497, 4.164, 19.671], [0.037, 4.611, 21.862], [0.035, 7.335, 22.057], [0.045, 9.862, 21.858], [1.399, 0.487, 19.081], [1.793, 9.818, 23.813], [5.587, 6.046, 17.028], [3.538, 4.612, 21.864], [3.592, 4.198, 19.334], [0.038, 2.086, 22.056], [7.2, 4.444, 19.652], [1.681, 8.556, 20.31], [3.538, 7.332, 22.06], [8.786, 4.571, 23.818], [1.166, 5.408, 18.349], [7.042, 7.331, 22.051], [1.41, 1.688, 17.513], [8.833, 7.175, 18.229], [0.707, 3.605, 15.832], [1.792, 1.759, 23.866], [3.541, 0.613, 23.441], [3.467, 9.169, 16.316], [8.784, 7.015, 23.877], [7.442, 8.717, 17.588], [3.329, 5.434, 14.72], [8.74, 3.256, 20.291], [3.544, 9.857, 21.859], [7.039, 5.865, 23.446], [8.787, 3.201, 22.345], [5.336, 3.573, 20.141], [3.54, 6.199, 19.444], [2.836, 6.891, 12.279], [3.088, 2.376, 18.276], [7.037, 0.616, 23.445], [8.788, 8.451, 22.342], [3.289, 9.042, 18.272], [1.786, 4.567, 23.818], [8.792, 9.824, 23.81], [10.275, 2.748, 18.254], [8.284, 1.615, 17.981], [1.788, 8.448, 22.342], [4.344, 4.668, 17.496], [2.226, 0.328, 16.094], [2.302, 7.205, 16.673], [5.286, 1.764, 23.872], [5.287, 3.203, 22.344], [5.291, 8.449, 22.343], [1.782, 7.01, 23.872], [7.039, 9.861, 21.861], [0.034, 5.863, 23.448], [7.101, 9.661, 19.65], [1.818, 3.526, 20.251], [1.789, 3.201, 22.342], [3.535, 5.863, 23.449], [3.068, 8.626, 14.372], [8.786, 1.764, 23.872], [7.039, 4.609, 21.863], [0.024, 9.691, 19.722], [9.169, 6.607, 13.35], [6.51, 0.757, 18.666], [9.447, 0.039, 15.438], [10.212, 1.297, 14.32], [3.838, 0.312, 19.653], [8.905, 0.439, 19.491], [5.08, 10.356, 16.129], [9.655, 6.294, 16.606], [0.291, 8.416, 12.389], [6.504, 9.33, 16.067], [4.39, 4.516, 12.494], [7.624, 4.579, 12.977], [6.929, 8.888, 14.346], [7.777, 0.297, 15.972], [6.816, 6.185, 18.562], [7.049, 4.229, 14.612], [2.255, 0.69, 13.693], [9.976, 3.067, 14.704], [10.178, 4.083, 13.294], [2.726, 6.975, 13.997], [3.514, 5.549, 11.41], [0.966, 6.8, 14.418], [2.996, 2.788, 14.001], [8.306, 3.12, 15.263]]}, "structure_after_r2SCAN": {"cell_angstrom": [10.5, 10.5, 29.0], "elements": "Si O O O O Si Si O O O Si O Si O O Si Si O Si Si O O O O O O O Si O O Si O O O O O O O Si O Si Si O O Si O Si O O O O Si O O O O Si O O O Si O O Si O O Si O O Si Si Si O Hf Hf O O O O O O O O Hf O Hf O O O O O Hf O Hf O Hf O O O O O Hf Hf O O Hf Hf O O O O O Hf Hf O O O O Hf Hf O O O O Hf Hf O O O O Hf Hf O O Hf Hf O Hf Hf O O O Hf O O Ge O Pr O O O O Ge O O O O O Ge Pr Ge O Ge Ge O O O", "tags": "00000101101101110010101010110010110000110110010101101101111000011010010022122212111111222121212112212111221211122211112212211211122222211221221111111111111111111111111", "positions_angstrom": [[2.89, 8.423, 5.698], [7.888, 6.806, 6.046], [8.286, 2.009, 7.025], [9.665, 8.575, 5.55], [4.387, 8.602, 5.123], [7.038, 8.922, 12.661], [6.776, 9.222, 8.58], [4.049, 3.274, 9.741], [10.172, 8.717, 14.736], [8.072, 8.752, 7.716], [9.886, 8.808, 11.133], [9.678, 5.12, 10.908], [1.938, 3.24, 6.765], [7.143, 10.391, 9.606], [5.68, 3.333, 14.416], [8.976, 6.114, 9.803], [1.843, 8.073, 8.239], [3.144, 2.26, 6.286], [4.258, 3.817, 13.801], [1.388, 6.0, 6.24], [5.989, 1.918, 10.491], [4.971, 0.527, 5.533], [2.633, 10.096, 11.727], [1.742, 9.541, 5.341], [7.469, 6.011, 10.358], [8.966, 5.626, 8.235], [9.636, 7.62, 10.023], [10.527, 7.544, 13.644], [0.643, 9.047, 7.698], [0.4, 2.81, 6.461], [0.813, 0.84, 9.711], [2.182, 4.626, 6.002], [4.612, 10.081, 10.11], [6.268, 10.294, 12.168], [7.006, 9.18, 5.288], [5.868, 2.868, 5.977], [1.496, 6.551, 7.772], [10.315, 5.756, 5.942], [3.024, 9.752, 10.238], [6.234, 8.004, 9.427], [8.16, 8.385, 6.122], [5.962, 0.309, 10.659], [6.232, 7.634, 12.042], [10.125, 0.452, 6.07], [8.85, 5.644, 6.611], [1.417, 2.171, 10.512], [0.329, 9.528, 6.16], [2.393, 8.288, 9.751], [4.987, 1.571, 8.037], [10.458, 10.224, 10.562], [10.544, 0.276, 16.854], [9.874, 1.693, 7.042], [2.221, 0.229, 9.179], [7.918, 3.006, 17.82], [2.157, 7.042, 5.263], [4.846, 6.068, 10.219], [6.169, 6.918, 10.571], [2.224, 4.67, 10.739], [7.059, 5.365, 15.646], [5.635, 9.435, 7.453], [4.702, 1.822, 6.444], [6.578, 3.609, 8.339], [3.113, 8.473, 7.315], [9.3, 4.962, 12.489], [8.506, 9.032, 11.956], [1.97, 3.516, 8.35], [2.409, 3.323, 9.862], [10.328, 1.296, 8.527], [8.047, 4.34, 6.147], [5.444, 2.672, 9.151], [7.188, 3.207, 6.869], [5.518, 9.542, 5.84], [4.115, 1.617, 21.794], [0.614, 0.146, 23.187], [1.401, 5.326, 16.088], [7.61, 1.616, 21.798], [5.859, 4.104, 23.564], [5.865, 6.545, 23.614], [5.927, 8.518, 19.93], [5.866, 9.353, 23.56], [0.61, 7.793, 18.025], [9.627, 5.237, 19.213], [9.296, 7.953, 19.875], [2.766, 6.963, 18.458], [5.638, 7.643, 16.186], [11.065, 3.823, 19.438], [0.611, 4.144, 21.606], [0.609, 6.868, 21.801], [0.619, 9.395, 21.602], [1.974, 0.064, 19.019], [2.367, 9.35, 23.558], [5.792, 5.81, 17.135], [4.112, 4.145, 21.608], [4.194, 3.732, 18.99], [0.612, 1.619, 21.8], [7.756, 4.078, 19.417], [2.173, 7.958, 20.065], [4.112, 6.865, 21.804], [9.36, 4.104, 23.562], [1.744, 5.053, 18.074], [7.616, 6.863, 21.795], [1.948, 1.247, 17.487], [9.311, 6.774, 17.975], [0.993, 3.401, 15.52], [2.366, 1.292, 23.61], [4.115, 0.146, 23.185], [3.944, 8.922, 16.159], [9.358, 6.548, 23.621], [7.949, 8.366, 17.421], [3.478, 5.167, 14.542], [9.306, 2.79, 19.995], [4.118, 9.39, 21.603], [7.613, 5.398, 23.191], [9.361, 2.734, 22.089], [5.89, 3.166, 19.881], [4.407, 5.872, 18.782], [3.131, 6.803, 12.199], [3.711, 1.889, 18.13], [7.611, 0.148, 23.189], [9.362, 7.984, 22.086], [3.705, 8.716, 18.097], [2.36, 4.1, 23.562], [9.366, 9.357, 23.554], [10.868, 2.42, 18.033], [8.849, 1.302, 17.998], [2.362, 7.981, 22.086], [4.877, 4.074, 17.149], [2.673, 0.058, 15.975], [2.843, 6.902, 16.39], [5.86, 1.297, 23.616], [5.861, 2.736, 22.089], [5.865, 7.982, 22.087], [2.356, 6.542, 23.616], [7.613, 9.394, 21.606], [0.608, 5.396, 23.192], [7.68, 9.226, 19.46], [2.396, 3.172, 19.97], [2.363, 2.734, 22.086], [4.109, 5.396, 23.194], [3.461, 8.482, 14.224], [9.36, 1.296, 23.616], [7.613, 4.141, 21.607], [0.578, 9.198, 19.485], [9.445, 6.408, 13.273], [7.052, 0.42, 18.698], [9.789, -0.191, 15.364], [10.467, 1.074, 14.212], [4.53, -0.073, 19.418], [9.495, -0.025, 19.379], [5.53, 10.126, 16.279], [10.093, 5.884, 16.365], [0.446, 8.301, 12.278], [6.916, 9.075, 16.023], [4.628, 4.39, 12.332], [7.807, 4.48, 12.908], [7.201, 8.814, 14.256], [8.176, 0.062, 15.998], [7.312, 5.819, 18.423], [7.258, 4.064, 14.546], [2.407, 0.55, 13.672], [10.18, 2.871, 14.496], [10.357, 3.837, 13.049], [3.051, 6.828, 13.916], [3.684, 5.421, 11.311], [1.279, 6.659, 14.27], [3.256, 2.583, 13.769], [8.533, 2.907, 15.062]]}, "notes_on_the_results": {"known_limit": "Where our DFT code holds a lanthanide's 4f shell in the core, it uses pslibrary's PAW files with an added f projector. That projector was set by agreement with VASP, so a repeat in VASP isn't wholly independent. "}, "run_times": ["melt and quench of 2 cells with the learned potential PET-MAD, 64 runs (167 atoms): 2,354 to 7,652 s each on 4 vCPUs (AMD EPYC, Intel Xeon).", "r²SCAN relaxation in our DFT code, 128 runs (167 atoms): 115 to 1,089 s each on 16 vCPUs (AMD EPYC, Intel Xeon).", "HSE06 single point in our DFT code, 4 runs (167 atoms): 449 to 905 s each on 16 vCPUs (AMD EPYC, Intel Xeon)."]}